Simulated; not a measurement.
{"formula": "Co2P", "space_group": "Pnma", "property": "surface energy and work function", "of": {"face": "(1 0 1)", "termination": "CoP, with Co at 0.30 Å beneath it as cut"}, "method": {"name": "r²SCAN on a slab", "program": "dft", "known_error": "In our r²SCAN tests on four faces of Fe and Ni, work functions were 0.25 to 1.0 eV too low, and Fe's mean surface energy matched measurement; other magnets' are untested."}, "notes": ["The slab was started in the crystal's magnetic order, and no other was tried at the face.", "The surface stress is rough: in our test on one face of a metal, it went from 0.8 to 1.9 N/m with the mesh and the thickness.", "The moments are sizes, for each element's outermost atoms, however deep those lie. Each is within a sphere whose radius is about 0.4 of its atom's shortest bond, so a change in that bond at the face changes the value by that alone.", "The cut breaks 33.5 Co–Co (2.62 to 2.80 Å) and 26.8 Co–P (2.12 to 2.45 Å) bonds per nm², for the two new faces together.", "The slab is bare and stoichiometric. A learned potential (PET-OMat) chose its cut and starting positions, from which r²SCAN relaxed it. A reconstruction may have been missed, and no other thickness was tried.", "The remaining notes are on the crystal's structure and ground state.", "A real form can lie above another if it is made at high pressure or temperature. DFT can also misrank two forms, as r²SCAN puts rutile above anatase, and hcp Co above bcc.", "r²SCAN puts the magnetic metals Cr, Fe and Co too low in energy beside many of their compounds, so one that has been made can seem unstable, most of all where that element is among its competing phases.", "r²SCAN can give a metal moments that are too large, or that the real one lacks, and can choose the wrong order."], "caution": "The crystal's structure or ground state is in some doubt; see the notes after the results.", "values": {"surface_energy_J_per_m2": 1.85, "work_function_eV": 4.7, "tensile_surface_stress_averaged_over_directions_N_per_m": 0.8, "outer_atoms_move_out_from_slab_middle_A": {"Co": -0.24, "P": -0.01}, "moment_within_spheres_of_topmost_atoms_μB": {"Co": 1.44}, "their_moment_within_spheres_in_the_crystal_μB": {"Co": 1.22}}, "structure": {"cell": {"a": 5.737, "b": 3.455, "c": 6.435}, "sites": [["Co", "4c", 0.0374, 0.25, 0.1673], ["Co", "4c", 0.1397, 0.25, 0.5656], ["P", "4c", 0.2597, 0.25, 0.878]], "relaxed_in": "r²SCAN", "starting_structure": "a measured one from the Crystallography Open Database", "slab": {"atoms": 48, "thickness_A": 17.1, "surface_cell": {"a": 3.45, "b": 8.64, "gamma": 90.0}}}, "ground_state": {"method": "r²SCAN", "program": "dft", "energy_above_hull_meV_per_atom": 50, "magnetic_order": "antiferromagnetic"}, "notes_on_the_results": {"notes": ["The remaining notes are on the crystal's structure and ground state.", "The crystal lies 50 meV per atom above another structure of this formula, one built by analogy with a form of Rh₂P, in space group Fm-3m.", "In its magnetic order, a distortion shifts atoms by up to 0.01 Å, which is averaged out in the structure that is given."]}, "run_times": {"this_property": ["The learned potential PET-OMat, first guess at the structure, which DFT may not use (24 atoms): 9 s on 4 vCPUs (AMD EPYC).", "The learned potential PET-OMat, screening and relaxations of candidate slabs, 3 runs (at most 96 atoms): from 1.8 min (1 face) to 4.1 min (9 faces) on 16 vCPUs, summing to 9.6 min.", "r²SCAN relaxation in a fixed cell, 4 runs (48 atoms, spin-polarised, cell with vacuum): from 89 s (33 k-points, 6 steps) to 4.1 min (55 k-points, 5 steps) on 16 vCPUs (AMD EPYC), summing to 11 min.", "r²SCAN single point, 7 runs (spin-polarised): from 1.9 min (48 atoms, 80 k-points, cell with vacuum) to 3.3 min (48 atoms, 112 k-points, cell with vacuum) on 16 vCPUs (AMD EPYC), summing to 17 min.", "Together these used 10 vCPU-hours.", "These runs were for 4 cuts of its faces together."]}}